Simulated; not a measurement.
{"series": "Pt(Cp)* (Cp is cyclopentadienyl, C5H5), on the clean faces of conductors", "what_changes": "the face", "about": "These values are gathered from the members' own records, and the series may have further members that aren't given here. A pair of members is compared in the methods that have both. The methods disagree on it if two put it in opposite orders, each by more than any stated margin, and it's otherwise too close to tell if one is within that margin. Signs are counted likewise. A percentage is null where the mean size is within the margin. Agreement between methods doesn't show that they're right.", "quantities": [{"quantity": "the energy of Pt(solid) + 5 CH4(g) → Pt(Cp)* + 7.5 H2(g), in eV", "methods_and_checks": ["Plane-wave PAW DFT. rev-vdW-DF2 made the structures and vibrations, from starts that learned potentials proposed, and r²SCAN+rVV10, optB88-vdW and RPBE are single points on those structures. optB88-vdW is close kin to rev-vdW-DF2, so their agreement shows little, and RPBE has no dispersion, so it binds large fragments too weakly. A star marks what is adsorbed. Each fragment is alone in its cell on a clean face, where a film that grows is crowded and rough. Energies are electronic, with no zero-point energy unless they say so. Against 9 binding energies of H, O and small molecules on Ru, Rh and Ir, derived from measurements, the mean absolute error was 0.33 eV (29% of the mean size) in rev-vdW-DF2, 0.49 (43%) in r²SCAN+rVV10, 0.33 (29%) in optB88-vdW and 0.29 (25%) in RPBE. In rev-vdW-DF2, all of them were too strong. RPBE's error is mostly that of NH₃ and two alkanes, which it binds too weakly or not at all. In rev-vdW-DF2, 7 differences between them of over 0.2 eV (0.61 on average) were 25% off, and 100% had the right sign. So rev-vdW-DF2 missed our pass mark (0.2 eV and 25%, with differences under 50% off and 85% right in sign). Trends between faces are barely tested. No measured case had a halogen, a precursor or a large ligand, or was on Mo or a compound. In all 26 whole reactions that were checked against tabulated enthalpies (of metal halides, carbonyls and RuO₄), all four methods put the way from the gaseous precursor to the film too far uphill, by a mean 1.6 to 1.9 eV a molecule (47% to 57% of the mean size). Their spread doesn't show this error, and how it's shared among the steps is unknown."], "members": [{"member": "Pt(111)", "rev-vdW-DF2": 5.04, "r²SCAN+rVV10": 5.57, "optB88-vdW": 5.03, "RPBE": 6.15}, {"member": "PtSi(011)", "rev-vdW-DF2": 4.86, "r²SCAN+rVV10": 5.32, "optB88-vdW": 4.91, "RPBE": 6.24}], "agreement": {"margin": 0.05, "all methods but RPBE": {"on_each_member's_sign": {"agree": 2, "disagree": 0}, "on_each_pair's_order": {"agree": 1, "disagree": 0}}, "all methods": {"on_each_member's_sign": {"agree": 2, "disagree": 0}, "on_each_pair's_order": {"agree": 0, "disagree": 1}}, "r²SCAN+rVV10 against rev-vdW-DF2": {"on_each_member's_sign": {"agree": 2, "disagree": 0}, "on_each_pair's_order": {"agree": 1, "disagree": 0}, "mean_difference": 0.495, "mean_absolute_difference_as_percent_of_the_mean_size": 10.0, "mean_absolute_difference_in_changes_between_members_as_percent_of_their_mean_size": 38.9}, "optB88-vdW against rev-vdW-DF2": {"on_each_member's_sign": {"agree": 2, "disagree": 0}, "on_each_pair's_order": {"agree": 1, "disagree": 0}, "mean_difference": 0.02, "mean_absolute_difference_as_percent_of_the_mean_size": 0.6, "mean_absolute_difference_in_changes_between_members_as_percent_of_their_mean_size": 33.3}, "RPBE against rev-vdW-DF2": {"on_each_member's_sign": {"agree": 2, "disagree": 0}, "on_each_pair's_order": {"agree": 0, "disagree": 1}, "mean_difference": 1.25, "mean_absolute_difference_as_percent_of_the_mean_size": 25.2, "mean_absolute_difference_in_changes_between_members_as_percent_of_their_mean_size": 150.0}}}]}